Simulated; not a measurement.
{"formula": "GaV4Se8", "space_group": "F-43m", "property": "magnetic ground state among collinear orders", "method": {"name": "r²SCAN", "program": "dft", "known_error": "On metals of V to Ni other than oxides and halides in our tests, it told rightly whether a magnet has a net moment or is an antiferromagnet in 82 of 96, made strong magnets' net moments 14% too large on average, and gave moments to 13 of 22 that have no magnetic order."}, "notes": ["The moments are spins alone, and a site's is that within a sphere whose radius is about 0.4 of its atom's shortest bond.", "A label such as Se1 counts that element's sites, in the structure's order.", "In our tests r²SCAN made most magnetic metals' net moments too large, a few by over half. A weak moment can be several times too large, and even a large one may not be real."], "caution": "Some of these results are doubtful; see the notes after them.", "values": {"magnetic_order": "ferromagnetic", "kind_of_order_is_decided_in_this_method": true, "net_moment_μB_per_formula_unit": 5.0, "magnetisation_T": 0.22, "site_moments_μB": {"V": 1.28, "Se1": -0.07, "Se2": -0.13}, "spin_polarisation_at_fermi_level_percent": -74, "whole_band_gap_of_the_insulating_spin_eV": 1.05, "list_of_orders": [{"order": "parallel spins", "energy_meV_per_magnetic_atom": 0}, {"order": "spins opposed in none of the V–V pairs at 3.00 Å, 2/3 at 4.21 Å and 2/3 at 6.28 Å", "energy_meV_per_magnetic_atom": 11.3}, {"order": "spins opposed in 2/3 of the V–V pairs at 3.00 Å, none at 4.21 Å and 2/3 at 6.28 Å", "energy_meV_per_magnetic_atom": 101}, {"order": "spins opposed in 2/3 of the V–V pairs at 3.00 Å, 2/3 at 4.21 Å and 2/3 at 6.28 Å", "energy_meV_per_magnetic_atom": 115}]}, "measured": ["Measured on GaV4Se8 (rhombohedral distorted lacunar spinel, R3m): saturation moment per atom 0.06538 μB (1.8 K, SQUID magnetometry).", "Measured on GaV4Se8 (rhombohedral lacunar spinel, R3m): saturation moment per atom 0.06462 μB (single crystal, in a saturating field, SQUID magnetometry)."], "structure": {"cell": {"a": 10.202}, "sites": [["Ga", "4a", 0, 0, 0], ["V", "16e", 0.396, 0.396, 0.396], ["Se", "16e", 0.1365, 0.1365, 0.1365], ["Se", "16e", 0.6307, 0.6307, 0.6307]], "relaxed_in": "r²SCAN", "starting_structure": "a measured one from the Crystallography Open Database"}, "ground_state": {"method": "r²SCAN", "program": "dft", "energy_above_hull_meV_per_atom": 1}, "notes_on_the_results": {"notes": ["By their coarse meshes of k-points, the list's energies can be several meV off.", "The polarisation is averaged over about 0.1 eV, and is negative since it favours the minority spin.", "This is the lowest state found from six collinear starts. The list's distances and energies, per V, are from rougher runs with fewer k-points, on the structure relaxed from parallel spins. With the full k-points, and relaxed only where that promised a gain, the best other state lies 11.3 meV per V higher. The list leaves out further states, from +118 up.", "The V ions lie on a symmetry axis and, by a rough count from the net moment, may have their d level partly filled, and no run started from a Jahn–Teller distortion that alternates from ion to ion. So r²SCAN could have missed a gap that needs such a distortion, or an order of the orbitals or charges.", "It is a half-metal, with its gap in the majority spin. The polarisation's average reaches an edge of that gap, so the polarisation isn't a half-metal's 100% in the other spin, and the crystal may only be near one.", "The ground state's bands, in r²SCAN, touch or overlap only slightly, and that functional can close a real gap."]}}